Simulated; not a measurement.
{"material": "amorphous CaHfO₃ on 4H-SiC", "family": "amorphous insulators on GaN and silicon carbide", "design": {"channel": "4H-SiC", "host": "Ca", "guest": "Hf", "share": 0.5, "nitrogen": 0}, "what": "one periodic stack of amorphous CaHfO₃ and 4H-SiC(0001), with two interfaces", "formula": "Ca19Hf19C120H24O69Si120", "method": "Quenched from the melt with the learned potential PET-MAD, and partly relaxed in r²SCAN with the channel's inner planes held. The barriers use this stack's line-up, HSE06 edges for the channel, and dielectric-dependent PBE0 edges for the vibrating glass. The channel is two mirrored halves, whose backs are capped with hydrogen and face each other across a gap.", "check_against_measurements": {"summary": "Barriers for holes were compared with 18 photoemission values from three groups, mostly of simple oxides on GaN. A change of insulator within one group's values was 0.63 eV off, against 1.03 eV for predicting no change, but among the metal oxides alone it was hardly better than predicting no change. Barriers for electrons failed the same check (1.6 eV off, no better than no change), and oxynitrides, the interface's own dipole and the other properties are unchecked.", "properties": {"barrier for holes": {"bar": "missed, with an error in a change of 0.63 eV, where 0.5 was allowed and predicting no change gives 1.03", "least_change_taken_as_resolved": "0.65 eV"}}, "failed": {"barrier for electrons": "an error in a change of 1.63 eV, against a bar of 0.50 and 1.60 for predicting no change"}}, "known_limit": "Against 12 measured cases on GaN and SiC, ten of this method's conduction edges were within about 0.8 eV, as often high as low. MgO's was about 3 eV too low, and that of an oxide of Al and Ti 1.5 eV too high. So a change in the barrier for electrons between insulators was no better than predicting none.", "caveats": ["By our own rule, a cell is partly crystallised if its cations' strongest Bragg peak is over half a perfect crystal's. Glassy ones have 0.15 to 0.4 of it, and some lie between.", "The hybrid's gaps of these glasses can miss those of real films by about 2 eV either way. Silica's is 9.9 eV against a measured 8.9 (Afanas'ev and Stesmans, 2000), and MgO's barriers on GaN are 2.3 eV for holes and 0.1 for electrons, against a measured 1.2 and 2.8 (Supardan and colleagues, 2019)."], "against_photoemission": "This very pair wasn't compared. In the check's Al₂Hf₂O₇ on 4H-SiC, the insulator's conduction edge over the channel's valence edge is 0.24 eV below one group's measured value, and the barrier for holes is 1.01 eV above one group's measured value. In the check's HfO₂ on 4H-SiC, the insulator's conduction edge over the channel's valence edge is 0.23 eV above one group's measured value, and the barrier for holes is 0.57 eV above one group's measured value. This design may miss by another amount.", "quench_ps": 13.8, "partly_crystallised": false, "strongest_bragg_peak_of_the_cations": 0.34, "barriers_ev": {"electrons": -0.413, "holes": 3.221}, "r2scan_gap_at_one_k_point_ev": 1.677, "largest_force_left_ev_angstrom": 0.144, "structure_from_learned_potential": {"lattice_angstrom": [[9.228, 5.328, 0.0], [-9.228, 5.328, 0.0], [0.0, 0.0, 45.36]], "sites_fractional": [["Si", 0.0016, 0.5054, 0.6028], ["Si", 0.1697, 0.8378, 0.6042], ["Si", 0.9959, 0.0099, 0.6054], ["Si", 0.1659, 0.3365, 0.6033], ["Si", 0.3348, 0.6698, 0.6034], ["Si", 0.3239, 0.1647, 0.6054], ["Si", 0.5008, 0.5001, 0.6052], ["Si", 0.6656, 0.8332, 0.6061], ["Si", 0.4978, 0.0056, 0.6056], ["Si", 0.6627, 0.3352, 0.6048], ["Si", 0.8402, 0.6734, 0.6058], ["Si", 0.8303, 0.1705, 0.6027], ["C", 0.1683, 0.6709, 0.5896], ["C", 0.3326, 0.003, 0.5905], ["C", 0.1629, 0.1696, 0.5899], ["C", 0.3347, 0.5027, 0.5905], ["C", 0.5009, 0.8377, 0.5915], ["C", 0.4951, 0.332, 0.591], ["C", 0.6687, 0.6683, 0.5915], ["C", 0.8287, 0.0013, 0.5905], ["C", 0.6639, 0.1696, 0.5902], ["C", 0.8327, 0.5029, 0.5909], ["C", 0.0032, 0.8422, 0.5917], ["C", 0.9994, 0.3369, 0.5898], ["Si", 0.1671, 0.6677, 0.5483], ["Si", 0.3333, 0.0006, 0.549], ["Si", 0.166, 0.1668, 0.5487], ["Si", 0.3339, 0.5003, 0.5488], ["Si", 0.5005, 0.8345, 0.5493], ["Si", 0.4989, 0.3329, 0.5492], ["Si", 0.6672, 0.6669, 0.5495], ["Si", 0.8323, 0.9996, 0.5489], ["Si", 0.6656, 0.1669, 0.5488], ["Si", 0.8327, 0.5005, 0.549], ["Si", 0.0006, 0.8353, 0.5494], ["Si", 0.9998, 0.3338, 0.5483], ["C", 0.1667, 0.5, 0.5349], ["C", 0.3333, 0.8333, 0.5349], ["C", 0.1667, 1.0, 0.5349], ["C", 0.3333, 0.3333, 0.5349], ["C", 0.5, 0.6667, 0.5349], ["C", 0.5, 0.1667, 0.5349], ["C", 0.6667, 0.5, 0.5349], ["C", 0.8333, 0.8333, 0.5349], ["C", 0.6667, 1.0, 0.5349], ["C", 0.8333, 0.3333, 0.5349], ["C", 0.0, 0.6667, 0.5349], ["C", 0.0, 0.1667, 0.5349], ["Si", 0.1667, 0.5, 0.4931], ["Si", 0.3333, 0.8333, 0.4931], ["Si", 0.1667, 1.0, 0.4931], ["Si", 0.3333, 0.3333, 0.4931], ["Si", 0.5, 0.6667, 0.4931], ["Si", 0.5, 0.1667, 0.4931], ["Si", 0.6667, 0.5, 0.4931], ["Si", 0.8333, 0.8333, 0.4931], ["Si", 0.6667, 1.0, 0.4931], ["Si", 0.8333, 0.3333, 0.4931], ["Si", 0.0, 0.6667, 0.4931], ["Si", 0.0, 0.1667, 0.4931], ["C", 0.1667, 0.6667, 0.4792], ["C", 0.3333, 0.0, 0.4792], ["C", 0.1667, 0.1667, 0.4792], ["C", 0.3333, 0.5, 0.4792], ["C", 0.5, 0.8333, 0.4792], ["C", 0.5, 0.3333, 0.4792], ["C", 0.6667, 0.6667, 0.4792], ["C", 0.8333, 0.0, 0.4792], ["C", 0.6667, 0.1667, 0.4792], ["C", 0.8333, 0.5, 0.4792], ["C", 0.0, 0.8333, 0.4792], ["C", 0.0, 0.3333, 0.4792], ["Si", 0.1667, 0.6667, 0.4376], ["Si", 0.3333, 0.0, 0.4376], ["Si", 0.1667, 0.1667, 0.4376], ["Si", 0.3333, 0.5, 0.4376], ["Si", 0.5, 0.8333, 0.4376], ["Si", 0.5, 0.3333, 0.4376], ["Si", 0.6667, 0.6667, 0.4376], ["Si", 0.8333, 0.0, 0.4376], ["Si", 0.6667, 0.1667, 0.4376], ["Si", 0.8333, 0.5, 0.4376], ["Si", 0.0, 0.8333, 0.4376], ["Si", 0.0, 0.3333, 0.4376], ["C", 1.0, 0.5, 0.4239], ["C", 0.1667, 0.8333, 0.4239], ["C", 0.0, 0.0, 0.4239], ["C", 0.1667, 0.3333, 0.4239], ["C", 0.3333, 0.6667, 0.4239], ["C", 0.3333, 0.1667, 0.4239], ["C", 0.5, 0.5, 0.4239], ["C", 0.6667, 0.8333, 0.4239], ["C", 0.5, 1.0, 0.4239], ["C", 0.6667, 0.3333, 0.4239], ["C", 0.8333, 0.6667, 0.4239], ["C", 0.8333, 0.1667, 0.4239], ["Si", 1.0, 0.5, 0.3821], ["Si", 0.1667, 0.8333, 0.3821], ["Si", 0.0, 0.0, 0.3821], ["Si", 0.1667, 0.3333, 0.3821], ["Si", 0.3333, 0.6667, 0.3821], ["Si", 0.3333, 0.1667, 0.3821], ["Si", 0.5, 0.5, 0.3821], ["Si", 0.6667, 0.8333, 0.3821], ["Si", 0.5, 1.0, 0.3821], ["Si", 0.6667, 0.3333, 0.3821], ["Si", 0.8333, 0.6667, 0.3821], ["Si", 0.8333, 0.1667, 0.3821], ["C", 0.1667, 0.6667, 0.3682], ["C", 0.3333, 0.0, 0.3682], ["C", 0.1667, 0.1667, 0.3682], ["C", 0.3333, 0.5, 0.3682], ["C", 0.5, 0.8333, 0.3682], ["C", 0.5, 0.3333, 0.3682], ["C", 0.6667, 0.6667, 0.3682], ["C", 0.8333, 0.0, 0.3682], ["C", 0.6667, 0.1667, 0.3682], ["C", 0.8333, 0.5, 0.3682], ["C", 0.0, 0.8333, 0.3682], ["C", 0.0, 0.3333, 0.3682], ["H", 0.1667, 0.6667, 0.3446], ["H", 0.3333, 0.0, 0.3446], ["H", 0.1667, 0.1667, 0.3446], ["H", 0.3333, 0.5, 0.3446], ["H", 0.5, 0.8333, 0.3446], ["H", 0.5, 0.3333, 0.3446], ["H", 0.6667, 0.6667, 0.3446], ["H", 0.8333, 0.0, 0.3446], ["H", 0.6667, 0.1667, 0.3446], ["H", 0.8333, 0.5, 0.3446], ["H", 0.0, 0.8333, 0.3446], ["H", 0.0, 0.3333, 0.3446], ["Si", 0.9997, 0.5017, 0.9981], ["Si", 0.1712, 0.834, 0.0002], ["Si", 0.0069, 0.0021, 0.0013], ["Si", 0.1671, 0.3323, 0.0006], ["Si", 0.336, 0.6651, 0.9999], ["Si", 0.3348, 0.1684, 0.0], ["Si", 0.502, 0.5004, 0.0005], ["Si", 0.6666, 0.8326, 0.9994], ["Si", 0.5029, 0.0062, 1.0], ["Si", 0.6687, 0.3369, 0.9993], ["Si", 0.8323, 0.6708, 0.9989], ["Si", 0.8345, 0.1675, 0.9999], ["C", 0.1689, 0.6656, 0.0133], ["C", 0.3357, 0.0025, 0.014], ["C", 0.17, 0.1681, 0.0148], ["C", 0.3344, 0.5, 0.0139], ["C", 0.5011, 0.8362, 0.0129], ["C", 0.5013, 0.3338, 0.0139], ["C", 0.6659, 0.6682, 0.0141], ["C", 0.8353, 0.9999, 0.0133], ["C", 0.6694, 0.1695, 0.0135], ["C", 0.8343, 0.503, 0.013], ["C", 0.0038, 0.8342, 0.0138], ["C", 0.0, 0.3346, 0.0132], ["Si", 0.1668, 0.6661, 0.0551], ["Si", 0.3337, 0.0005, 0.0555], ["Si", 0.1674, 0.1668, 0.0559], ["Si", 0.3334, 0.5002, 0.0555], ["Si", 0.5001, 0.8338, 0.0552], ["Si", 0.5003, 0.3335, 0.0554], ["Si", 0.6666, 0.667, 0.0554], ["Si", 0.8335, 0.9998, 0.0553], ["Si", 0.6672, 0.1673, 0.0553], ["Si", 0.8335, 0.5006, 0.0548], ["Si", 0.0006, 0.8332, 0.0554], ["Si", 0.9997, 0.3338, 0.0551], ["C", 0.1667, 0.5, 0.0693], ["C", 0.3333, 0.8333, 0.0693], ["C", 0.1667, 1.0, 0.0693], ["C", 0.3333, 0.3333, 0.0693], ["C", 0.5, 0.6667, 0.0693], ["C", 0.5, 0.1667, 0.0693], ["C", 0.6667, 0.5, 0.0693], ["C", 0.8333, 0.8333, 0.0693], ["C", 0.6667, 1.0, 0.0693], ["C", 0.8333, 0.3333, 0.0693], ["C", 0.0, 0.6667, 0.0693], ["C", 0.0, 0.1667, 0.0693], ["Si", 0.1667, 0.5, 0.111], ["Si", 0.3333, 0.8333, 0.111], ["Si", 0.1667, 1.0, 0.111], ["Si", 0.3333, 0.3333, 0.111], ["Si", 0.5, 0.6667, 0.111], ["Si", 0.5, 0.1667, 0.111], ["Si", 0.6667, 0.5, 0.111], ["Si", 0.8333, 0.8333, 0.111], ["Si", 0.6667, 1.0, 0.111], ["Si", 0.8333, 0.3333, 0.111], ["Si", 0.0, 0.6667, 0.111], ["Si", 0.0, 0.1667, 0.111], ["C", 0.1667, 0.6667, 0.1249], ["C", 0.3333, 0.0, 0.1249], ["C", 0.1667, 0.1667, 0.1249], ["C", 0.3333, 0.5, 0.1249], ["C", 0.5, 0.8333, 0.1249], ["C", 0.5, 0.3333, 0.1249], ["C", 0.6667, 0.6667, 0.1249], ["C", 0.8333, 0.0, 0.1249], ["C", 0.6667, 0.1667, 0.1249], ["C", 0.8333, 0.5, 0.1249], ["C", 0.0, 0.8333, 0.1249], ["C", 0.0, 0.3333, 0.1249], ["Si", 0.1667, 0.6667, 0.1665], ["Si", 0.3333, 0.0, 0.1665], ["Si", 0.1667, 0.1667, 0.1665], ["Si", 0.3333, 0.5, 0.1665], ["Si", 0.5, 0.8333, 0.1665], ["Si", 0.5, 0.3333, 0.1665], ["Si", 0.6667, 0.6667, 0.1665], ["Si", 0.8333, 0.0, 0.1665], ["Si", 0.6667, 0.1667, 0.1665], ["Si", 0.8333, 0.5, 0.1665], ["Si", 0.0, 0.8333, 0.1665], ["Si", 0.0, 0.3333, 0.1665], ["C", 1.0, 0.5, 0.1803], ["C", 0.1667, 0.8333, 0.1803], ["C", 0.0, 0.0, 0.1803], ["C", 0.1667, 0.3333, 0.1803], ["C", 0.3333, 0.6667, 0.1803], ["C", 0.3333, 0.1667, 0.1803], ["C", 0.5, 0.5, 0.1803], ["C", 0.6667, 0.8333, 0.1803], ["C", 0.5, 1.0, 0.1803], ["C", 0.6667, 0.3333, 0.1803], ["C", 0.8333, 0.6667, 0.1803], ["C", 0.8333, 0.1667, 0.1803], ["Si", 1.0, 0.5, 0.222], ["Si", 0.1667, 0.8333, 0.222], ["Si", 0.0, 0.0, 0.222], ["Si", 0.1667, 0.3333, 0.222], ["Si", 0.3333, 0.6667, 0.222], ["Si", 0.3333, 0.1667, 0.222], ["Si", 0.5, 0.5, 0.222], ["Si", 0.6667, 0.8333, 0.222], ["Si", 0.5, 1.0, 0.222], ["Si", 0.6667, 0.3333, 0.222], ["Si", 0.8333, 0.6667, 0.222], ["Si", 0.8333, 0.1667, 0.222], ["C", 0.1667, 0.6667, 0.2359], ["C", 0.3333, 0.0, 0.2359], ["C", 0.1667, 0.1667, 0.2359], ["C", 0.3333, 0.5, 0.2359], ["C", 0.5, 0.8333, 0.2359], ["C", 0.5, 0.3333, 0.2359], ["C", 0.6667, 0.6667, 0.2359], ["C", 0.8333, 0.0, 0.2359], ["C", 0.6667, 0.1667, 0.2359], ["C", 0.8333, 0.5, 0.2359], ["C", 0.0, 0.8333, 0.2359], ["C", 0.0, 0.3333, 0.2359], ["H", 0.1667, 0.6667, 0.2595], ["H", 0.3333, 0.0, 0.2595], ["H", 0.1667, 0.1667, 0.2595], ["H", 0.3333, 0.5, 0.2595], ["H", 0.5, 0.8333, 0.2595], ["H", 0.5, 0.3333, 0.2595], ["H", 0.6667, 0.6667, 0.2595], ["H", 0.8333, 0.0, 0.2595], ["H", 0.6667, 0.1667, 0.2595], ["H", 0.8333, 0.5, 0.2595], ["H", 0.0, 0.8333, 0.2595], ["H", 0.0, 0.3333, 0.2595], ["O", 0.9312, 0.6802, 0.8188], ["O", 0.4674, 0.7738, 0.9105], ["Hf", 0.1741, 0.6691, 0.6654], ["O", 0.7288, 0.8192, 0.8371], ["Hf", 0.9819, 0.599, 0.8548], ["O", 0.7836, 0.399, 0.846], ["Hf", 0.19, 0.9041, 0.8854], ["O", 0.7214, 0.4762, 0.7044], ["O", 0.9752, 0.5195, 0.744], ["O", 0.2881, 0.9483, 0.7819], ["O", 0.6565, 0.3259, 0.9635], ["Hf", 0.1496, 0.5182, 0.7288], ["O", 0.0894, 0.4316, 0.6866], ["O", 0.2581, 0.4306, 0.8475], ["Hf", 0.4612, 0.5937, 0.9313], ["Hf", 0.6386, 0.3254, 0.812], ["O", 0.8626, 0.6867, 0.6414], ["Hf", 0.7737, 0.7056, 0.8062], ["O", 0.5012, 0.4986, 0.6412], ["Ca", 0.8342, 0.388, 0.6699], ["O", 0.8325, 0.1786, 0.639], ["O", 0.5514, 0.6116, 0.8884], ["Ca", 0.3358, 0.4969, 0.6695], ["O", 0.6048, 0.5012, 0.8066], ["O", 0.8226, 0.1868, 0.694], ["O", 0.297, 0.1453, 0.6407], ["Ca", 0.1431, 0.0573, 0.8027], ["O", 0.6074, 0.7168, 0.7593], ["O", 0.0248, 0.4598, 0.8793], ["Ca", 0.9475, 0.3414, 0.9273], ["O", 0.3019, 0.2319, 0.7685], ["Ca", 0.3852, 0.9685, 0.8287], ["Hf", 0.8901, 0.6314, 0.7226], ["Ca", 0.2684, 0.6115, 0.8804], ["O", 0.972, 0.7335, 0.8835], ["O", 0.1864, 0.8302, 0.9642], ["Ca", 0.4616, 0.8046, 0.7431], ["O", 0.3852, 0.4358, 0.715], ["Hf", 0.8524, 0.0008, 0.9425], ["Hf", 0.8034, 0.8634, 0.7478], ["O", 0.4964, 0.0173, 0.6417], ["Hf", 0.213, 0.2213, 0.9324], ["O", 0.2664, 0.6266, 0.7651], ["O", 0.3258, 0.128, 0.7151], ["Ca", 0.9808, 0.6787, 0.9355], ["O", 0.5013, 0.5025, 0.9646], ["O", 0.5544, 0.9548, 0.8603], ["Hf", 0.9962, 0.2102, 0.6682], ["Ca", 0.6889, 0.654, 0.6681], ["Ca", 0.9873, 0.0314, 0.8739], ["O", 0.67, 0.8389, 0.9628], ["O", 0.1998, 0.7522, 0.8496], ["Ca", 0.1035, 0.6763, 0.7875], ["O", 0.1887, 0.7311, 0.9101], ["O", 0.1592, 0.335, 0.6395], ["O", 0.5207, 0.0321, 0.7307], ["Hf", 0.5157, 0.1955, 0.9331], ["O", 0.6845, 0.2305, 0.9051], ["O", 0.1676, 0.3215, 0.9651], ["Ca", 0.7616, 0.2115, 0.7399], ["O", 0.1334, 0.0228, 0.9092], ["O", 0.6645, 0.8285, 0.6424], ["O", 0.4971, 0.0173, 0.9632], ["O", 0.8568, 0.1572, 0.8586], ["Hf", 0.2301, 0.248, 0.7275], ["O", 0.8521, 0.8006, 0.7088], ["Ca", 0.5652, 0.4811, 0.751], ["O", 0.9864, 0.0338, 0.6414], ["O", 0.0173, 0.0142, 0.9647], ["O", 0.5942, 0.283, 0.7667], ["Hf", 0.6247, 0.8181, 0.8758], ["Ca", 0.0686, 0.9263, 0.6714], ["O", 0.1862, 0.0094, 0.8488], ["O", 0.6562, 0.3317, 0.6407], ["O", 0.1163, 0.3346, 0.7472], ["Ca", 0.4665, 0.186, 0.6695], ["O", 0.0075, 0.1717, 0.9159], ["Ca", 0.2339, 0.4211, 0.7915], ["O", 0.1783, 0.8294, 0.641], ["Hf", 0.3502, 0.8377, 0.9379], ["O", 0.9964, 0.5036, 0.9623], ["O", 0.3539, 0.67, 0.9628], ["O", 0.0156, 0.5192, 0.6391], ["Hf", 0.6816, 0.1761, 0.8633], ["O", 0.4969, 0.2175, 0.8429], ["O", 0.8197, 0.6615, 0.7618], ["O", 0.6636, 0.1493, 0.8128], ["Hf", 0.0442, 0.3418, 0.8441], ["O", 0.7661, 0.0206, 0.7554], ["O", 0.3874, 0.0034, 0.9091], ["Hf", 0.4103, 0.1036, 0.7525], ["O", 0.4144, 0.2828, 0.9117], ["O", 0.8308, 0.1565, 0.963], ["Ca", 0.4307, 0.3852, 0.8678], ["O", 0.908, 0.9095, 0.7868], ["O", 0.0735, 0.1291, 0.6982], ["Ca", 0.8039, 0.0449, 0.8073], ["O", 0.3097, 0.6822, 0.7021], ["O", 0.7867, 0.9104, 0.902], ["O", 0.3344, 0.1696, 0.9634], ["O", 0.3292, 0.6667, 0.64], ["O", 0.0616, 0.7133, 0.6958], ["O", 0.8295, 0.6866, 0.9641], ["Ca", 0.6468, 0.9924, 0.6684], ["O", 0.2848, 0.4387, 0.9141], ["O", 0.0499, 0.4853, 0.817], ["O", 0.0496, 0.2013, 0.8147]]}, "structure_after_r2scan": {"lattice_angstrom": [[9.228, 5.328, 0.0], [-9.228, 5.328, 0.0], [0.0, 0.0, 45.36]], "sites_fractional": [["Si", 0.001, 0.5027, 0.6024], ["Si", 0.1695, 0.8349, 0.6041], ["Si", 0.9963, 0.0072, 0.605], ["Si", 0.1658, 0.3344, 0.603], ["Si", 0.3357, 0.6679, 0.6032], ["Si", 0.3242, 0.1631, 0.6051], ["Si", 0.5028, 0.5, 0.6051], ["Si", 0.6662, 0.8321, 0.6058], ["Si", 0.4974, 0.004, 0.6053], ["Si", 0.6627, 0.3331, 0.6049], ["Si", 0.8393, 0.6705, 0.6058], ["Si", 0.83, 0.1685, 0.6024], ["C", 0.1683, 0.6684, 0.5897], ["C", 0.3321, 0.0011, 0.5904], ["C", 0.1633, 0.168, 0.5899], ["C", 0.3351, 0.5009, 0.5906], ["C", 0.5011, 0.8365, 0.5915], ["C", 0.4956, 0.3309, 0.5911], ["C", 0.6693, 0.6676, 0.5913], ["C", 0.8293, 0.0001, 0.5904], ["C", 0.6641, 0.1682, 0.5902], ["C", 0.8323, 0.5008, 0.5909], ["C", 0.0029, 0.8396, 0.5919], ["C", 0.9993, 0.3349, 0.5897], ["Si", 0.1671, 0.6672, 0.5483], ["Si", 0.3332, 0.0002, 0.5489], ["Si", 0.1661, 0.1665, 0.5486], ["Si", 0.3339, 0.4999, 0.5488], ["Si", 0.5006, 0.8343, 0.5492], ["Si", 0.499, 0.3326, 0.5492], ["Si", 0.6674, 0.6668, 0.5494], ["Si", 0.8323, 0.9993, 0.5488], ["Si", 0.6657, 0.1667, 0.5487], ["Si", 0.8325, 0.4999, 0.549], ["Si", 0.0006, 0.835, 0.5494], ["Si", 0.9998, 0.3335, 0.5483], ["C", 0.1667, 0.5, 0.5349], ["C", 0.3333, 0.8333, 0.5349], ["C", 0.1667, 1.0, 0.5349], ["C", 0.3333, 0.3333, 0.5349], ["C", 0.5, 0.6667, 0.5349], ["C", 0.5, 0.1667, 0.5349], ["C", 0.6667, 0.5, 0.5349], ["C", 0.8333, 0.8333, 0.5349], ["C", 0.6667, 1.0, 0.5349], ["C", 0.8333, 0.3333, 0.5349], ["C", 0.0, 0.6667, 0.5349], ["C", 0.0, 0.1667, 0.5349], ["Si", 0.1667, 0.5, 0.4931], ["Si", 0.3333, 0.8333, 0.4931], ["Si", 0.1667, 1.0, 0.4931], ["Si", 0.3333, 0.3333, 0.4931], ["Si", 0.5, 0.6667, 0.4931], ["Si", 0.5, 0.1667, 0.4931], ["Si", 0.6667, 0.5, 0.4931], ["Si", 0.8333, 0.8333, 0.4931], ["Si", 0.6667, 1.0, 0.4931], ["Si", 0.8333, 0.3333, 0.4931], ["Si", 0.0, 0.6667, 0.4931], ["Si", 0.0, 0.1667, 0.4931], ["C", 0.1667, 0.6667, 0.4792], ["C", 0.3333, 0.0, 0.4792], ["C", 0.1667, 0.1667, 0.4792], ["C", 0.3333, 0.5, 0.4792], ["C", 0.5, 0.8333, 0.4792], ["C", 0.5, 0.3333, 0.4792], ["C", 0.6667, 0.6667, 0.4792], ["C", 0.8333, 0.0, 0.4792], ["C", 0.6667, 0.1667, 0.4792], ["C", 0.8333, 0.5, 0.4792], ["C", 0.0, 0.8333, 0.4792], ["C", 0.0, 0.3333, 0.4792], ["Si", 0.1667, 0.6667, 0.4376], ["Si", 0.3333, 0.0, 0.4376], ["Si", 0.1667, 0.1667, 0.4376], ["Si", 0.3333, 0.5, 0.4376], ["Si", 0.5, 0.8333, 0.4376], ["Si", 0.5, 0.3333, 0.4376], ["Si", 0.6667, 0.6667, 0.4376], ["Si", 0.8333, 0.0, 0.4376], ["Si", 0.6667, 0.1667, 0.4376], ["Si", 0.8333, 0.5, 0.4376], ["Si", 0.0, 0.8333, 0.4376], ["Si", 0.0, 0.3333, 0.4376], ["C", 1.0, 0.5, 0.4239], ["C", 0.1667, 0.8333, 0.4239], ["C", 0.0, 0.0, 0.4239], ["C", 0.1667, 0.3333, 0.4239], ["C", 0.3333, 0.6667, 0.4239], ["C", 0.3333, 0.1667, 0.4239], ["C", 0.5, 0.5, 0.4239], ["C", 0.6667, 0.8333, 0.4239], ["C", 0.5, 1.0, 0.4239], ["C", 0.6667, 0.3333, 0.4239], ["C", 0.8333, 0.6667, 0.4239], ["C", 0.8333, 0.1667, 0.4239], ["Si", 1.0, 0.5, 0.3821], ["Si", 0.1667, 0.8333, 0.3821], ["Si", 0.0, 0.0, 0.3821], ["Si", 0.1667, 0.3333, 0.3821], ["Si", 0.3333, 0.6667, 0.3821], ["Si", 0.3333, 0.1667, 0.3821], ["Si", 0.5, 0.5, 0.3821], ["Si", 0.6667, 0.8333, 0.3821], ["Si", 0.5, 1.0, 0.3821], ["Si", 0.6667, 0.3333, 0.3821], ["Si", 0.8333, 0.6667, 0.3821], ["Si", 0.8333, 0.1667, 0.3821], ["C", 0.1667, 0.6667, 0.3682], ["C", 0.3333, 0.0, 0.3682], ["C", 0.1667, 0.1667, 0.3682], ["C", 0.3333, 0.5, 0.3682], ["C", 0.5, 0.8333, 0.3682], ["C", 0.5, 0.3333, 0.3682], ["C", 0.6667, 0.6667, 0.3682], ["C", 0.8333, 0.0, 0.3682], ["C", 0.6667, 0.1667, 0.3682], ["C", 0.8333, 0.5, 0.3682], ["C", 0.0, 0.8333, 0.3682], ["C", 0.0, 0.3333, 0.3682], ["H", 0.1667, 0.6667, 0.3446], ["H", 0.3333, 0.0, 0.3446], ["H", 0.1667, 0.1667, 0.3446], ["H", 0.3333, 0.5, 0.3446], ["H", 0.5, 0.8333, 0.3446], ["H", 0.5, 0.3333, 0.3446], ["H", 0.6667, 0.6667, 0.3446], ["H", 0.8333, 0.0, 0.3446], ["H", 0.6667, 0.1667, 0.3446], ["H", 0.8333, 0.5, 0.3446], ["H", 0.0, 0.8333, 0.3446], ["H", 0.0, 0.3333, 0.3446], ["Si", 0.998, 0.4986, 0.9988], ["Si", 0.1689, 0.8298, 0.0001], ["Si", 0.0053, 0.999, 0.0014], ["Si", 0.1667, 0.3285, 0.0003], ["Si", 0.3337, 0.6608, 0.0002], ["Si", 0.3335, 0.1635, 0.0007], ["Si", 0.5008, 0.4971, 0.0004], ["Si", 0.665, 0.8297, 0.9996], ["Si", 0.5006, 0.0013, 0.9998], ["Si", 0.6655, 0.3323, 0.9986], ["Si", 0.8306, 0.6681, 0.999], ["Si", 0.8345, 0.1662, 0.9995], ["C", 0.1675, 0.6628, 0.0135], ["C", 0.3342, 0.9982, 0.014], ["C", 0.1688, 0.165, 0.0147], ["C", 0.333, 0.4962, 0.0138], ["C", 0.4993, 0.8326, 0.0128], ["C", 0.4999, 0.3308, 0.0137], ["C", 0.6644, 0.6653, 0.0141], ["C", 0.8343, 0.998, 0.0131], ["C", 0.668, 0.1661, 0.0129], ["C", 0.8316, 0.4993, 0.0127], ["C", 0.0024, 0.8316, 0.0136], ["C", 0.0002, 0.332, 0.0131], ["Si", 0.1666, 0.6656, 0.0552], ["Si", 0.3334, 0.9996, 0.0556], ["Si", 0.1672, 0.1664, 0.0559], ["Si", 0.333, 0.4993, 0.0555], ["Si", 0.4997, 0.8332, 0.0552], ["Si", 0.5002, 0.3331, 0.0554], ["Si", 0.6662, 0.6664, 0.0554], ["Si", 0.8333, 0.9995, 0.0553], ["Si", 0.667, 0.1668, 0.0551], ["Si", 0.8326, 0.4997, 0.0547], ["Si", 0.0005, 0.8328, 0.0554], ["Si", 0.9998, 0.3332, 0.0551], ["C", 0.1667, 0.5, 0.0693], ["C", 0.3333, 0.8333, 0.0693], ["C", 0.1667, 1.0, 0.0693], ["C", 0.3333, 0.3333, 0.0693], ["C", 0.5, 0.6667, 0.0693], ["C", 0.5, 0.1667, 0.0693], ["C", 0.6667, 0.5, 0.0693], ["C", 0.8333, 0.8333, 0.0693], ["C", 0.6667, 1.0, 0.0693], ["C", 0.8333, 0.3333, 0.0693], ["C", 0.0, 0.6667, 0.0693], ["C", 0.0, 0.1667, 0.0693], ["Si", 0.1667, 0.5, 0.111], ["Si", 0.3333, 0.8333, 0.111], ["Si", 0.1667, 1.0, 0.111], ["Si", 0.3333, 0.3333, 0.111], ["Si", 0.5, 0.6667, 0.111], ["Si", 0.5, 0.1667, 0.111], ["Si", 0.6667, 0.5, 0.111], ["Si", 0.8333, 0.8333, 0.111], ["Si", 0.6667, 1.0, 0.111], ["Si", 0.8333, 0.3333, 0.111], ["Si", 0.0, 0.6667, 0.111], ["Si", 0.0, 0.1667, 0.111], ["C", 0.1667, 0.6667, 0.1249], ["C", 0.3333, 0.0, 0.1249], ["C", 0.1667, 0.1667, 0.1249], ["C", 0.3333, 0.5, 0.1249], ["C", 0.5, 0.8333, 0.1249], ["C", 0.5, 0.3333, 0.1249], ["C", 0.6667, 0.6667, 0.1249], ["C", 0.8333, 0.0, 0.1249], ["C", 0.6667, 0.1667, 0.1249], ["C", 0.8333, 0.5, 0.1249], ["C", 0.0, 0.8333, 0.1249], ["C", 0.0, 0.3333, 0.1249], ["Si", 0.1667, 0.6667, 0.1665], ["Si", 0.3333, 0.0, 0.1665], ["Si", 0.1667, 0.1667, 0.1665], ["Si", 0.3333, 0.5, 0.1665], ["Si", 0.5, 0.8333, 0.1665], ["Si", 0.5, 0.3333, 0.1665], ["Si", 0.6667, 0.6667, 0.1665], ["Si", 0.8333, 0.0, 0.1665], ["Si", 0.6667, 0.1667, 0.1665], ["Si", 0.8333, 0.5, 0.1665], ["Si", 0.0, 0.8333, 0.1665], ["Si", 0.0, 0.3333, 0.1665], ["C", 1.0, 0.5, 0.1803], ["C", 0.1667, 0.8333, 0.1803], ["C", 0.0, 0.0, 0.1803], ["C", 0.1667, 0.3333, 0.1803], ["C", 0.3333, 0.6667, 0.1803], ["C", 0.3333, 0.1667, 0.1803], ["C", 0.5, 0.5, 0.1803], ["C", 0.6667, 0.8333, 0.1803], ["C", 0.5, 1.0, 0.1803], ["C", 0.6667, 0.3333, 0.1803], ["C", 0.8333, 0.6667, 0.1803], ["C", 0.8333, 0.1667, 0.1803], ["Si", 1.0, 0.5, 0.222], ["Si", 0.1667, 0.8333, 0.222], ["Si", 0.0, 0.0, 0.222], ["Si", 0.1667, 0.3333, 0.222], ["Si", 0.3333, 0.6667, 0.222], ["Si", 0.3333, 0.1667, 0.222], ["Si", 0.5, 0.5, 0.222], ["Si", 0.6667, 0.8333, 0.222], ["Si", 0.5, 1.0, 0.222], ["Si", 0.6667, 0.3333, 0.222], ["Si", 0.8333, 0.6667, 0.222], ["Si", 0.8333, 0.1667, 0.222], ["C", 0.1667, 0.6667, 0.2359], ["C", 0.3333, 0.0, 0.2359], ["C", 0.1667, 0.1667, 0.2359], ["C", 0.3333, 0.5, 0.2359], ["C", 0.5, 0.8333, 0.2359], ["C", 0.5, 0.3333, 0.2359], ["C", 0.6667, 0.6667, 0.2359], ["C", 0.8333, 0.0, 0.2359], ["C", 0.6667, 0.1667, 0.2359], ["C", 0.8333, 0.5, 0.2359], ["C", 0.0, 0.8333, 0.2359], ["C", 0.0, 0.3333, 0.2359], ["H", 0.1667, 0.6667, 0.2595], ["H", 0.3333, 0.0, 0.2595], ["H", 0.1667, 0.1667, 0.2595], ["H", 0.3333, 0.5, 0.2595], ["H", 0.5, 0.8333, 0.2595], ["H", 0.5, 0.3333, 0.2595], ["H", 0.6667, 0.6667, 0.2595], ["H", 0.8333, 0.0, 0.2595], ["H", 0.6667, 0.1667, 0.2595], ["H", 0.8333, 0.5, 0.2595], ["H", 0.0, 0.8333, 0.2595], ["H", 0.0, 0.3333, 0.2595], ["O", 0.9376, 0.6659, 0.8174], ["O", 0.4601, 0.7604, 0.9099], ["Hf", 0.1755, 0.6606, 0.6643], ["O", 0.7339, 0.8076, 0.8382], ["Hf", 0.9632, 0.566, 0.8537], ["O", 0.751, 0.385, 0.847], ["Hf", 0.1732, 0.872, 0.8852], ["O", 0.7445, 0.4782, 0.7066], ["O", 0.0045, 0.5453, 0.7482], ["O", 0.2941, 0.9339, 0.7824], ["O", 0.6468, 0.316, 0.9627], ["Hf", 0.1602, 0.5196, 0.7292], ["O", 0.0862, 0.427, 0.6875], ["O", 0.2729, 0.4372, 0.8442], ["Hf", 0.4503, 0.5799, 0.9313], ["Hf", 0.6136, 0.3159, 0.8101], ["O", 0.8596, 0.6793, 0.6415], ["Hf", 0.7875, 0.7023, 0.806], ["O", 0.5084, 0.5023, 0.6411], ["Ca", 0.8346, 0.383, 0.6697], ["O", 0.8312, 0.1757, 0.6389], ["O", 0.5469, 0.5958, 0.8894], ["Ca", 0.3388, 0.4878, 0.6688], ["O", 0.608, 0.5058, 0.8012], ["O", 0.8201, 0.1751, 0.6942], ["O", 0.2974, 0.1438, 0.6406], ["Ca", 0.1544, 0.052, 0.8034], ["O", 0.6072, 0.7009, 0.7357], ["O", 0.0189, 0.4352, 0.8772], ["Ca", 0.0288, 0.3665, 0.9307], ["O", 0.3053, 0.216, 0.7659], ["Ca", 0.3866, 0.9713, 0.8304], ["Hf", 0.9132, 0.6393, 0.7236], ["Ca", 0.2664, 0.604, 0.8786], ["O", 0.9579, 0.7019, 0.8828], ["O", 0.1811, 0.8218, 0.964], ["Ca", 0.4722, 0.8034, 0.7409], ["O", 0.4008, 0.3901, 0.7078], ["Hf", 0.8473, 0.9971, 0.9429], ["Hf", 0.8035, 0.851, 0.7443], ["O", 0.4947, 0.0156, 0.6414], ["Hf", 0.2021, 0.1872, 0.9336], ["O", 0.2888, 0.6172, 0.7661], ["O", 0.2938, 0.0784, 0.7148], ["Ca", 0.9664, 0.6595, 0.9357], ["O", 0.4973, 0.4953, 0.9643], ["O", 0.5629, 0.9478, 0.8607], ["Hf", 0.9936, 0.2026, 0.667], ["Ca", 0.6944, 0.6599, 0.6687], ["Ca", 0.9784, 0.0062, 0.8746], ["O", 0.6676, 0.8368, 0.9629], ["O", 0.1943, 0.7346, 0.8492], ["Ca", 0.1341, 0.6717, 0.7912], ["O", 0.1766, 0.7028, 0.911], ["O", 0.1581, 0.3326, 0.6395], ["O", 0.5178, 0.0267, 0.7271], ["Hf", 0.5106, 0.1791, 0.9327], ["O", 0.6609, 0.2104, 0.9022], ["O", 0.1671, 0.3135, 0.9643], ["Ca", 0.749, 0.1869, 0.7387], ["O", 0.1154, 0.9869, 0.9106], ["O", 0.6671, 0.8283, 0.6422], ["O", 0.492, 0.0061, 0.9625], ["O", 0.8719, 0.1445, 0.8555], ["Hf", 0.231, 0.2286, 0.7246], ["O", 0.8905, 0.814, 0.7086], ["Ca", 0.5812, 0.4731, 0.744], ["O", 0.9881, 0.03, 0.6413], ["O", 0.016, 0.0124, 0.9645], ["O", 0.5914, 0.2645, 0.7654], ["Hf", 0.6204, 0.802, 0.8763], ["Ca", 0.0843, 0.9313, 0.6714], ["O", 0.1678, 0.9837, 0.8499], ["O", 0.6558, 0.3284, 0.641], ["O", 0.1425, 0.3382, 0.7452], ["Ca", 0.4653, 0.1849, 0.6693], ["O", 0.008, 0.1554, 0.915], ["Ca", 0.2684, 0.4067, 0.7887], ["O", 0.1781, 0.8225, 0.6408], ["Hf", 0.3403, 0.8233, 0.938], ["O", 0.9959, 0.4998, 0.9631], ["O", 0.3473, 0.6595, 0.963], ["O", 0.0145, 0.5135, 0.639], ["Hf", 0.7023, 0.168, 0.8624], ["O", 0.4316, 0.2173, 0.8296], ["O", 0.8134, 0.6664, 0.7603], ["O", 0.6404, 0.138, 0.8176], ["Hf", 0.0594, 0.3326, 0.8415], ["O", 0.7358, 0.9876, 0.7575], ["O", 0.371, 0.9815, 0.9085], ["Hf", 0.4012, 0.0839, 0.7513], ["O", 0.3962, 0.2585, 0.9114], ["O", 0.8377, 0.1591, 0.9626], ["Ca", 0.4222, 0.3719, 0.8682], ["O", 0.9034, 0.9025, 0.7865], ["O", 0.0668, 0.1209, 0.6976], ["Ca", 0.8064, 0.0339, 0.8065], ["O", 0.3175, 0.6708, 0.7021], ["O", 0.7778, 0.9004, 0.9027], ["O", 0.3293, 0.1555, 0.964], ["O", 0.333, 0.6629, 0.6399], ["O", 0.0768, 0.71, 0.6962], ["O", 0.8269, 0.6849, 0.9642], ["Ca", 0.6401, 0.985, 0.6682], ["O", 0.2716, 0.4304, 0.9132], ["O", 0.0284, 0.4634, 0.8176], ["O", 0.062, 0.1999, 0.8104]]}, "definitions": "The barrier for holes is the channel's valence edge less the insulator's, and that for electrons is the insulator's conduction edge less the channel's. By our own rule, the glass's valence edge passes over one filled level for every 20 anions, which in oxides usually puts it 0.2 to 0.7 eV under the highest, and with nitrogen can put it further. Its conduction edge passes over up to as many empty levels that are spread over fewer than ten atoms.", "run_times": ["r²SCAN and HSE06 on the channel's crystal (8 atoms): 8 s on 16 vCPUs (Intel Xeon).", "melt, quench and vibrations of the glass with PET-MAD, 6 runs (105 atoms): 2,150 to 2,675 s each on 4 vCPUs (AMD EPYC).", "r²SCAN relaxation of the glass in the DFT code, 6 runs (105 atoms): 153 to 1,442 s each on 16 vCPUs (AMD EPYC, Intel Xeon).", "levels of the glass in the DFT code, once with HSE06 and twice with dielectric-dependent PBE0, 6 runs (105 atoms): 426 to 1,017 s each on 16 vCPUs (AMD EPYC, Intel Xeon).", "melt and quench of the insulator on the channel with PET-MAD, 10 runs (275 atoms): 620 to 1,022 s each on 16 vCPUs (AMD EPYC, Intel Xeon).", "r²SCAN relaxation of the stack in the DFT code, 10 runs (371 atoms): 249 to 514 s each on 16 vCPUs (AMD EPYC, Intel Xeon)."]}